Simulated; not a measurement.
{"property": "XPS core-level shifts at a defect", "host": "4H-SiC", "formula": "SiC", "space_group": "P6_3mc", "defect": "an interstitial C next to an interstitial H", "symbol": "C_i–H_i(-1)", "charge": -1, "series": ["Core-level shifts of the host's atoms around an interstitial guest next to an interstitial C in 4H-SiC"], "method": "Every value is calculated by DFT, and not measured, in the plane-wave PAW program VASP 6.6.1. The cell has 160 sites, on a lattice from r²SCAN in our DFT code, with one mean-value k-point, a cutoff of 410 eV and the PAW files C, H and Si_GW. The start is the lowest state of this charge in an earlier search of many sites, shapes and spins, in r²SCAN and HSE06. Its relaxation is in the meta-GGA r²SCAN, as a closed shell. That state's bonds, charges and core levels are used to choose at most three atoms, within 5.5 Å of the defect. On that structure, r²SCAN, the screened hybrid HSE06 and the GGA PBEsol give each one's binding energy as the difference of two total energies (ΔSCF), without and with a whole core hole. Its electron leaves the cell, the valence electrons relax, and the atoms and the other core electrons are held. The hole has no spin, and there is no spin–orbit coupling. Such an energy holds a constant of the PAW file, so only its shift is given, from a reference in the same supercell. Our own code aligns each cell with the perfect one by its far atoms' core levels, and takes out the potential of a charged defect's images, as Kumagai and Oba's point charges (Phys. Rev. B 89, 195205) in the crystal's calculated static permittivity. Bader charges are from critic2, with the smooth valence density summed in the whole density's basins, so they can differ from all-electron ones. The warm-ups start from neutral atoms' density, which in a charged cell draws a harmless warning from VASP's mixer (BRMIX).", "definitions": "A positive shift is to a higher binding energy. It's that between two peaks of one sample, with one Fermi level, in the limit of few defects. A defect that moves the Fermi level also moves all the peaks together, which isn't counted. A charged defect's own potential is counted, with no screening by free carriers or by a nearby defect of the other sign. The initial-state part is from the Kohn–Sham core level in the ground state, and the screening part is the rest, which is negative where the electrons screen the hole better than at the reference. The final state is the one that an SCF with a closed shell reached, and there are no satellites, widths or intensities. Few atoms lie beside a dilute defect, so a shift doesn't show that its peak could be seen. A small v is a vacancy.", "lab_check": "This method missed its lab check, whose mark was a mean miss of 25%. On 36 shifts of a host's atom with one or two known bonds changed, r²SCAN's mean miss was 0.63 eV, or 56% of the measured shifts' mean size (59% in HSE06 and 52% in PBEsol). Of the 34 that were measured at 0.3 eV or more, it gave 33 the right sign and 1 almost no shift, but it gave the smaller shift of Si–H in silicon the wrong sign. All are lines of O, C, Si, Ge or As, so no metal's line was checked, and none was measured at a lone defect in a bulk crystal. They are of the same bond at a surface, at an interface or in a film, where its strain, screening and charge differ. Our shift was too large in 13 of the 14 where our defect was charged (mostly O–H), and too small in 15 of the 22 where it was neutral. On 6 shifts between two forms of a guest, mostly in heavily doped or implanted samples, r²SCAN's mean miss was 2.55 eV (89%), with every sign right. Most of that miss is from two shifts in SiO₂ between forms of opposite charge, which it made about 2.5 times too large.", "known_error": "In our tests in r²SCAN, a cell about twice as large moved 35 shifts at 16 charged defects by a mean 0.02 eV (1.5% of their mean size) and at most 0.08, and 12 shifts at 6 neutral ones by a mean 0.04 eV (6%) and at most 0.15, at a deep defect in silicon. A cutoff of 600 eV with harder PAW files for the light elements moved 20 shifts by a mean 0.01 eV (0.7%). Like atoms' core levels in the perfect cells differ by up to 0.04 eV, and mostly by under 0.01, so a shift of under 0.1 eV means little. Searching 61 defects again, with three times the random moves, found a lower state at 7 of their 183 stable charges (4%).", "notes": ["H has no core level.", "In our tests on a few gas molecules, the frozen core of this PAW file for Si made Si 2p shifts about 10% larger than all-electron ΔSCF's in PySCF with bonds to F or Cl, and about 20% with bonds to O."], "lines": [{"line": "C 1s", "atom": "C1", "which": "a C that is bonded to H, and is part of the defect itself, on no site of C's own or sharing one", "neighbours_in_r²SCAN": "1 H at 1.09 Å, 1 C at 1.47 Å and 2 Si at 1.72 to 1.84 Å", "Bader_charge_in_r²SCAN_e": -1.32, "against": "the mean line of C's sites in the perfect crystal", "shift_eV": {"r²SCAN": -1.08, "HSE06": -1.16, "PBEsol": -1.01}, "agreement_between_methods": "The three methods agree on the sign. They span 0.15 eV, or 14% of their mean size.", "parts_in_r²SCAN_eV": {"initial_state": -1.15, "screening": 0.07}, "alignment_and_images_included_in_r²SCAN_eV": -0.28, "reference_sites_in_r²SCAN": [{"share": 0.5, "neighbours": "4 Si at 1.88 to 1.90 Å", "Bader_charge_e": -2.73, "shift_from_the_mean_eV": -0.03}, {"share": 0.5, "neighbours": "4 Si at 1.89 Å", "Bader_charge_e": -2.73, "shift_from_the_mean_eV": 0.03}]}, {"line": "Si 2p", "atom": "Si5", "which": "the Si whose bonds the defect changes most, or one of several such, which is on or near a site of its own, 1.8 Å from the nearest part of the defect", "neighbours_in_r²SCAN": "5 C at 1.84 to 1.94 Å", "Bader_charge_in_r²SCAN_e": 2.79, "against": "the line of Si on the same kind of site in the perfect crystal", "shift_eV": {"r²SCAN": -0.67, "HSE06": -0.68, "PBEsol": -0.63}, "shift_from_the_mean_line_of_all_its_sites_eV": {"r²SCAN": -0.69, "HSE06": -0.7, "PBEsol": -0.65}, "agreement_between_methods": "The three methods agree on the sign. They span 0.05 eV, or 8% of their mean size.", "parts_in_r²SCAN_eV": {"initial_state": -0.57, "screening": -0.1}, "alignment_and_images_included_in_r²SCAN_eV": -0.27, "reference_sites_in_r²SCAN": [{"is_this_atom's": true, "share": 0.5, "neighbours": "4 C at 1.88 to 1.89 Å", "Bader_charge_e": 2.74, "shift_from_the_mean_eV": -0.02}, {"share": 0.5, "neighbours": "4 C at 1.89 to 1.90 Å", "Bader_charge_e": 2.73, "shift_from_the_mean_eV": 0.02}]}, {"line": "C 1s", "atom": "C3", "which": "of the C at and around the defect, the one with the largest initial-state shift, which is bonded to the defect's own C", "neighbours_in_r²SCAN": "1 C at 1.47 Å and 3 Si at 1.76 to 1.94 Å", "Bader_charge_in_r²SCAN_e": -1.98, "against": "the line of C on the same kind of site in the perfect crystal", "shift_eV": {"r²SCAN": -1.48, "HSE06": -1.54, "PBEsol": -1.33}, "shift_from_the_mean_line_of_all_its_sites_eV": {"r²SCAN": -1.5, "HSE06": -1.57, "PBEsol": -1.36}, "agreement_between_methods": "The three methods agree on the sign. They span 0.21 eV, or 14% of their mean size.", "parts_in_r²SCAN_eV": {"initial_state": -1.4, "screening": -0.08}, "alignment_and_images_included_in_r²SCAN_eV": -0.27, "reference_sites_in_r²SCAN": [{"is_this_atom's": true, "share": 0.5, "neighbours": "4 Si at 1.88 to 1.90 Å", "Bader_charge_e": -2.73, "shift_from_the_mean_eV": -0.03}, {"share": 0.5, "neighbours": "4 Si at 1.89 Å", "Bader_charge_e": -2.73, "shift_from_the_mean_eV": 0.03}]}], "structure_in_r²SCAN": {"shape": "One H lies between the sites, with 1 C at 1.09 Å. One C lies 0.91 Å from a 4-fold site of C, with 1 H at 1.09 Å, 1 C at 1.47 Å and 2 Si at 1.72 to 1.84 Å. Those two atoms are 1.09 Å apart. Of the host's other atoms, these have drawn apart: C–Si from 1.88 to 2.86 Å. The site of C that holds C and C is of kind 1 of 2, which has 4 Si at 1.88 to 1.90 Å in the perfect crystal.", "largest_force_eV_per_Å": 0.02, "triplet_above_the_closed_shell_at_this_structure_and_k_point_eV": 1.53, "nearest_and_most_shifted_atoms": {"columns": "atom, x, y and z (Å from the defect's middle), Bader charge (e), and initial-state shift (eV; C 1s and Si 2p) from its own site in the perfect crystal, or for one of the defect's own atoms from its reference", "rows": ["C1 -0.272 -0.206 0.424 -1.32 -1.15", "H2 0.272 0.206 -0.423 -0.15 –", "C3 -1.692 -0.307 0.064 -1.98 -1.40", "Si4 0.733 -1.465 1.037 +2.75 -1.15", "Si5 -1.136 1.347 0.917 +2.79 -0.57", "Si6 -1.286 -0.450 -1.691 +2.75 -0.63", "C7 2.173 -0.482 0.310 -2.71 -0.68", "Si8 1.959 -0.484 -1.582 +2.70 -0.26", "C9 0.424 2.305 0.275 -2.70 -0.76", "Si10 0.400 2.219 -1.602 +2.72 -0.40", "C11 0.360 -1.344 -2.210 -2.69 -0.22", "Si12 1.935 1.309 0.914 +2.71 -0.33", "C13 -1.141 1.340 -2.268 -2.73 -0.44", "C14 1.940 1.303 -2.221 -2.72 -0.25", "C15 0.470 -1.404 2.879 -2.76 -0.41", "Si16 -2.818 -1.370 0.903 +2.76 -0.92", "C17 -2.695 2.280 0.301 -2.72 -0.73", "Si18 0.412 4.019 0.905 +2.75 -0.63"]}, "primitive_cell_Å": ["3.0779 0.0000 0.0000", "-1.5390 2.6655 0.0000", "0.0000 0.0000 10.0772"], "supercell_matrix": [[0, 4, 0], [2, -1, -1], [-5, -2, 0]], "nearest_image_Å": 12.3}, "run_times": ["r²SCAN relaxation in VASP, with core levels and a triplet's single point (162 atoms): 526 s on 16 vCPUs (AMD EPYC).", "r²SCAN relaxation of the perfect cell in VASP, with core levels and Bader charges (160 atoms): 369 s on 16 vCPUs (AMD EPYC).", "r²SCAN single point in VASP, and its Bader charges in critic2, 2 runs (160 to 162 atoms): 173 to 228 s each on 16 vCPUs (AMD EPYC).", "r²SCAN single points without a core hole and with each, in VASP, from a semilocal warm-up, 3 runs (160 to 162 atoms): 379 to 752 s each on 16 vCPUs (AMD EPYC, Intel Xeon).", "HSE06 single point without a core hole, in VASP, from a semilocal warm-up, 2 runs (160 to 162 atoms): 450 to 651 s each on 16 vCPUs (AMD EPYC).", "HSE06 single point with a core hole, in VASP, from a semilocal warm-up, 7 runs (160 to 162 atoms): 397 to 883 s each on 16 vCPUs (AMD EPYC).", "PBEsol single points without a core hole and with each, in VASP, from a semilocal warm-up, 3 runs (160 to 162 atoms): 191 to 373 s each on 16 vCPUs (AMD EPYC).", "PBEsol single point without a core hole, in VASP, from a semilocal warm-up (160 atoms): 72 s on 16 vCPUs (AMD EPYC)."]}